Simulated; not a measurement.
{"formula": "La3Sn", "space_group": "Pm-3m", "property": "phonon-limited electrical resistivity", "method": {"name": "An attempt at harmonic phonons and their coupling to the electrons by linear response in r²SCAN, without spin–orbit coupling, and then at the Boltzmann equation, whose result our own script scales to the converged plasma energy", "program": "dft", "known_error": "In our tests it gave 0.35 to 1.6 times the measured resistivities of 37 compounds, and typically 0.85 times."}, "caution": "Some of these results are doubtful; see the notes after them.", "values": {"resistivity_300K_microohm_cm": null}, "structure": {"cell": {"a": 5.047}, "sites": [["La", "3c", 0, 0.5, 0.5], ["Sn", "1a", 0, 0, 0]], "relaxed_in": "r²SCAN", "starting_structure": "a calculated one from the Materials Project"}, "ground_state": {"method": "r²SCAN", "program": "dft", "energy_above_hull_meV_per_atom": 0, "magnetic_order": "ferromagnetic", "kind_of_order_is_decided_in_this_method": false}, "notes_on_the_results": {"notes": ["No value is given. The ground state has moments, which a run in PBEsol didn't keep, and this calculation is of the crystal without them.", "The run's numbers follow all the same. They may be far off.", "The DFT code relaxed the crystal again in r²SCAN, where its volume is 0.2% smaller. Linear response gave its harmonic phonons and their coupling to the electrons, on a mesh that stands for a supercell 15 Å wide. The electrons' smearing of 0.4 eV, with which the phonons were calculated, can hide a weak charge-density wave. For the sums over the Fermi surface, the phonons and their coupling were interpolated onto a much denser mesh.", "By the Boltzmann equation, phonons give a perfect crystal 105 μΩ cm at 300 K.", "Carriers, in r²SCAN: a plasma energy of 4.26 eV, 1.49 states per eV per atom at the Fermi level, and a root mean square speed of 0.39 × 10⁶ m/s. The density of states is averaged over much less than 0.1 eV, and a mean over that range differs from it.", "Scattering: λ = 1.71, and λ_tr = 1.68 with each collision counted by how much it turns the current. Half of λ_tr comes from phonons under 7.0 meV. The lifetime, by Drude's formula, is 2.57 fs.", "In μΩ cm, the resistivity is 1207 λ_tr over the square of the plasma energy in eV, times 0.99 for how fully 300 K excites the phonons, and times 0.95 for the rest: the current favours the states that scatter least, and the bands change within kT of the Fermi level. With only the temperature and the phonons' excitation changed, as in Ziman's formula, it rises by 0.338% per K at 300 K, and falls to 24.3 μΩ cm at 77 K, where that formula errs high. Half of the resistivity at 77 K comes from phonons under 6.8 meV.", "The mean free path, weighted by the current, is 1.21 nm. That is so short that a real crystal's resistivity would begin to saturate, below this value. A square wire 8 nm wide along an edge of the cubic cell would have 115 μΩ cm, if its walls scatter every electron diffusely. Wires in other directions may differ: in our two tests on cubic metals, they gave up to 7% more in NiAl, and about twice as much in ReO₃.", "By Drude's formula, the resistivity is scaled from the plasma energy on the Fermi surface's mesh to the converged one. The mean free path isn't scaled, and its change with the mesh isn't given. With an eighth of the points on the mesh for the Fermi surface, the resistivity comes out 1% lower, and the wire's differs by 1%. The full mesh's density of states is within 3% of the converged one. The phonons' own mesh wasn't refined. The phonons were calculated directly at none of the wavevectors that would double the primitive cell, so an instability there could be missed.", "Its λ is over 1.3, and one so large is often overstated. In our test, three compounds with one got about two to four times the λ that measurements give. The resistivity rises with λ. Spin fluctuations are left out, and if they are strong here they would add to the resistivity.", "The remaining notes are on the crystal's structure and ground state.", "Learned potentials relaxed some other structures of this formula and put them higher, and DFT didn't calculate them, so one may still be lower.", "The magnetic order is undecided, since the lowest states are too close to rank with confidence. DFT often gives a metal weak moments that the real one lacks, so this one's may not be real."]}, "run_times": {"this_property": ["r²SCAN single point (4 atoms, 5×5×5 k-mesh): 5 s on 4 vCPUs (AMD EPYC).", "r²SCAN relaxation (4 atoms, 500 k-points, 4 steps): 10 s on 4 vCPUs (AMD EPYC).", "r²SCAN relaxation (4 atoms, 13×13×13 k-mesh, 2 steps): 5 s on 16 vCPUs (AMD EPYC).", "r²SCAN DFPT electron–phonon coupling with its ground state, Boltzmann resistivity and Eliashberg equations (4 atoms, 9×9×9 k-mesh, 3×3×3 q-mesh, 20×20×20 fine k- and q-mesh): 4.4 min on 16 vCPUs (AMD EPYC).", "Together these used 72 vCPU-minutes."]}}